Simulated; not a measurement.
{"formula": "Ca2NpPuP4", "space_group": "P2/m", "property": "relaxed structure and formation energy", "method": {"name": "r²SCAN", "program": "dft", "known_error": "On compounds of Pa to Cm in our tests, with or without rVV10, it missed over 50 measured formation enthalpies by 0.07 to 0.08 eV per atom and 147 volumes by 2.2% on average."}, "notes": ["A learned potential took the relaxation's first steps, and DFT finished it. No distortion of lower symmetry was looked for, except any that an order of spins or orbitals brings, so the crystal may be unstable against one.", "The values with spin–orbit coupling rest on a further run, with no atom moved and the spins started along c. All the others leave it out. With Pa to Cm we haven't tested the coupling's effect on the formation energy against measurement, and it can differ much between functionals and between programs.", "The hull is built from a list of measured and predicted phases of these elements, in the same method. Most of those were relaxed by a learned potential and then loosely by DFT, which in a few left the potential's cell as it was.", "In our tests the cohesive energies of Th to Cm missed by up to 1 eV per atom.", "The density takes Pu's mass number as 244.", "The states at the Fermi level are averaged over about 0.1 eV.", "A label such as Ca1 counts that element's sites, in the structure's order.", "Through its 6 P, Ca1 shares edges with 6 Ca, 4 Np and 2 Pu, and corners with 6 Pu. Through its 6 P, Ca2 shares edges with 6 Ca, 2 Np and 4 Pu, and corners with 6 Np. Through its 6 P, Np shares edges with 6 Ca, 2 Np and 4 Pu, and corners with 6 Ca. Through its 6 P, Pu shares edges with 6 Ca, 4 Np and 2 Pu, and corners with 6 Ca.", "Our list of phases has no other structure of this formula, so none was compared.", "A partly filled 5f shell has several states in r²SCAN, and a calculation can end in one that is up to 0.1 eV per atom above the lowest, with another gap and another ranking of the magnetic orders. In our tests, r²SCAN's volumes for metals with moments on uranium, plutonium or americium ran from 6% too small to 15% too large.", "The moments on neptunium and plutonium are the spins alone, without the orbital moment, which opposes the spin and is usually as large or larger. The real moments on neptunium and plutonium, and their order, may be quite different, and in many such metals they vanish. With five 5f electrons plutonium's real moment is about 1 μB at most, and with six it is zero, so a larger spin here doesn't mean a larger real moment.", "Neptunium and plutonium have no stable isotopes, so this crystal is radioactive.", "DFT can miss strong correlation in the 5f bands of neptunium and plutonium, so the real states at the Fermi level may be quite different.", "Its two gaps alone don't show whether spin–orbit coupling has inverted the bands.", "r²SCAN can give a metal moments that are too large, or that the real one lacks, and can choose the wrong order."], "values": {"formation_energy_eV_per_atom": -1.397, "energy_above_hull_meV_per_atom": 9, "cohesive_energy_eV_per_atom": 4.56, "band_gap_eV": 0.0, "states_at_fermi_level_per_eV_per_atom": 0.36, "unenhanced_sommerfeld_coefficient_mJ_per_K2_per_mol_of_atoms": 0.86, "density_g_per_cm3": 5.93, "volume_Å3_per_atom": 23.99, "magnetic_order": "antiferromagnetic", "kind_of_order_is_decided_in_this_method": true, "net_moment_μB_per_formula_unit": 0.0, "formation_energy_with_spin_orbit_eV_per_atom": -1.413, "band_gap_with_spin_orbit_eV": 0.14, "dimensions_of_bonding": 3, "is_polar": false, "nearest_neighbours_Å": {"Np–P": 2.79, "Pu–P": 2.8, "Ca–P": 2.96}, "neighbours": {"Ca1": "6 P (2 at 2.96 and 4 at 2.97 Å) [CaP₆ octahedron, angles 87 to 93°]", "Ca2": "6 P (4 at 2.96 and 2 at 2.97 Å) [CaP₆ octahedron, angles 87 to 93°]", "Np": "6 P (2 at 2.79 and 4 at 2.81 Å) [NpP₆ octahedron, angles 87 to 93°]", "Pu": "6 P (2 at 2.80 and 4 at 2.81 Å) [PuP₆ octahedron, angles 87 to 93°]", "P1": "1 Pu at 2.80 Å, 2 Np at 2.81 Å and 3 Ca at 2.96 Å", "P2": "1 Np at 2.79 Å, 2 Pu at 2.81 Å and 3 Ca at 2.97 Å"}, "lowest_mixture_of_other_formulas": [{"formula": "CaP", "space_group": "P-62m", "share_of_atoms": 0.417, "formation_energy_eV_per_atom": -1.283, "structure_is_from": "the Materials Project"}, {"formula": "CaNp3P4", "space_group": "Cmmm", "share_of_atoms": 0.333, "formation_energy_eV_per_atom": -1.5, "structure_is_from": "Alexandria"}, {"formula": "PuP", "space_group": "Fm-3m", "share_of_atoms": 0.25, "formation_energy_eV_per_atom": -1.485, "structure_is_from": "the Materials Project"}], "energy_above_that_mixture_meV_per_atom": 9}, "structure": {"cell": {"a": 7.074, "b": 4.078, "c": 7.051, "beta": 109.33}, "sites": [["Ca", "1a", 0, 0, 0], ["Ca", "1f", 0, 0.5, 0.5], ["Np", "1e", 0.5, 0.5, 0], ["Pu", "1g", 0.5, 0, 0.5], ["P", "2m", 0.2701, 0, 0.7562], ["P", "2n", 0.2715, 0.5, 0.2563]], "relaxed_in": "r²SCAN", "before_relaxation": {"source": "a calculated one from the Alexandria database", "space_group": "P2/m", "cell": {"a": 6.986, "b": 4.057, "c": 7.032, "beta": 109.56}, "sites": [["Ca", "1a", 0, 0, 0], ["Ca", "1f", 0, 0.5, 0.5], ["Np", "1e", 0.5, 0.5, 0], ["Pu", "1g", 0.5, 0, 0.5], ["P", "2m", 0.2765, 0, 0.7626], ["P", "2n", 0.2764, 0.5, 0.2548]]}}, "notes_on_the_results": {"notes": ["The formation energy is relative to fcc Ca, α-Np, distorted δ-Pu (not its usual form, antiferromagnetic in r²SCAN, unlike the real metal) and black P (measured enthalpies usually start from red P or else from white P, which lies higher)."]}, "run_times": {"relaxation_and_ground_state": ["The learned potential PET-OMat, first guess at the structure, which DFT may not use (8 atoms): 10 s on 4 vCPUs (AMD EPYC).", "r²SCAN single point, 4 runs (8 atoms, spin-polarised): from 95 s (54 k-points) to 3.1 min (168 k-points, light settings) on 4 vCPUs (Intel Xeon), summing to 11 min.", "r²SCAN single point, 19 runs (spin-polarised): from 45 s (8 atoms, 192 k-points, light settings) to 18 min (32 atoms, 48 k-points, light settings) on 16 vCPUs (Intel Xeon), summing to 78 min.", "r²SCAN relaxation, 4 runs (spin-polarised): from 3.7 min (8 atoms, 224 k-points, 6 steps) to 29 min (16 atoms, 60 k-points, 6 steps) on 16 vCPUs (Intel Xeon), summing to 52 min.", "r²SCAN relaxation (16 atoms, 120 k-points, spin-polarised, 5 steps): 21 min on 32 vCPUs (Intel Xeon).", "r²SCAN single point, with its SCF unconverged (16 atoms, 105 k-points, spin-polarised, light settings): 3.1 min on 16 vCPUs (Intel Xeon).", "r²SCAN relaxation, with its SCF unconverged, 3 runs (spin-polarised): from 1.9 min (8 atoms, 432 k-points) to 5.8 min (16 atoms, 120 k-points) on 16 vCPUs (Intel Xeon), summing to 11 min.", "r²SCAN single point with band energies (16 atoms, 216 k-points, bands at 154 k-points, spin-polarised): 7.3 min on 16 vCPUs (Intel Xeon).", "r²SCAN single point with density of states (16 atoms, 48 k-points, 384-point k-mesh for the density of states, spin-polarised): 1.8 min on 16 vCPUs (Intel Xeon).", "r²SCAN+SOC single point with density of states (16 atoms, 48 k-points, 384-point k-mesh for the density of states): 39 min on 16 vCPUs (Intel Xeon).", "r²SCAN+SOC single point with band energies, 2 runs (16 atoms, 48 k-points): 36 min (bands at 12 k-points) and 44 min (with a search for the band edges over many further k-points) on 16 vCPUs (Intel Xeon).", "Together these used 85 vCPU-hours."]}}